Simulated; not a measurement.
{"formula": "C8H10N4O5", "space_group": "P-1", "property": "band gap under pressure", "method": {"name": "r²SCAN+rVV10, from cells of slightly less and more volume with the shape and atoms relaxed, at 0 K", "program": "dft", "known_error": "In our tests of r²SCAN on nine mostly stiff crystals without moments, the gap's dE/d ln V was on average 1.0 eV from the measured one and its dE/dP 7 meV per GPa, though a soft crystal's error per GPa can be many times that."}, "notes": ["Its molecules, chains or layers are only weakly bound to one another, so the modulus, and any slope per GPa, is rough.", "The remaining notes are on the crystal's structure and ground state.", "In a crystal of molecules, the gap in r²SCAN+rVV10 was typically 35 to 45% narrower than by G₀W₀ in our tests."], "caution": "Some of these results are doubtful; see the notes after them.", "values": {"gap_slope_with_pressure_meV_per_GPa": 51.2, "gap_slope_with_log_volume_eV": -0.95, "least_direct_gap_slope_with_log_volume_eV": -1.08, "hydrostatic_bulk_modulus_GPa": 18.5}, "structure": {"cell": {"a": 5.438, "b": 5.935, "c": 15.514, "alpha": 98.93, "beta": 93.15, "gamma": 100}, "sites": [["C", "2i", 0.0862, 0.2244, 0.3983], ["C", "2i", 0.0866, 0.2099, 0.9247], ["C", "2i", 0.1455, -0.0015, 0.7768], ["C", "2i", 0.1723, 0.0183, 0.8668], ["C", "2i", 0.1935, 0.8156, 0.631], ["C", "2i", 0.2942, 0.8631, 0.9034], ["C", "2i", 0.3449, 0.6757, 0.7595], ["C", "2i", 0.3808, 0.6911, 0.8491], ["H", "2i", -0.0041, 0.2647, 0.5261], ["H", "2i", 0.067, 0.1192, 0.7427], ["H", "2i", 0.1337, 0.5478, 0.0708], ["H", "2i", 0.1728, 0.7382, 0.1708], ["H", "2i", 0.281, 0.6773, 0.5991], ["H", "2i", 0.2883, 0.9787, 0.6138], ["H", "2i", 0.3108, 0.2712, 0.5115], ["H", "2i", 0.3196, 0.8784, 0.9739], ["H", "2i", 0.4075, 0.5455, 0.714], ["H", "2i", 0.4769, 0.5693, 0.8757], ["O", "2i", 0.0329, 0.6806, 0.3387], ["O", "2i", 0.1863, 0.273, 1.0005], ["O", "2i", 0.2459, 0.2159, 0.3455], ["O", "2i", 0.3807, 0.759, 0.421], ["O", "2i", 0.3867, 0.7406, 0.2799], ["N", "2i", 0.0947, 0.6938, 0.1079], ["N", "2i", 0.1343, 0.2632, 0.485], ["N", "2i", 0.2315, 0.8296, 0.7256], ["N", "2i", 0.2681, 0.7264, 0.3464]], "relaxed_in": "r²SCAN+rVV10", "starting_structure": "a measured one from the Crystallography Open Database"}, "ground_state": {"method": "r²SCAN+rVV10", "program": "dft", "energy_above_hull_meV_per_atom": 308, "band_gap_eV": 2.9, "magnetic_order": "none"}, "notes_on_the_results": {"notes": ["With 2% less and more volume (steps of 0.02 in ln V), and the shape and atoms relaxed, the pressure changes by +0.40 and −0.34 GPa, which is a bulk modulus of 18.5 GPa. Each 1% of volume changes a by 0.23%, b by 0.62% and c by 0.15%, and the angles too.", "The r²SCAN+rVV10 gap changes by +17 meV when squeezed and by −21 meV when stretched, so dE/d ln V is −0.95 eV and dE/dP is 51.2 meV per GPa.", "The least direct gap changes by +20 meV when squeezed and by −23 meV when stretched, so its dE/d ln V is −1.08 eV and its dE/dP is 58.5 meV per GPa.", "A slope of under 1 eV in the volume is within the method's error, so even its sign is unsure."]}, "run_times": {"this_property": ["r²SCAN+rVV10 relaxation in a fixed cell, 11 runs (54 atoms, 98 k-points): from 30 s (1 step) to 2.0 min (10 steps) on 16 vCPUs (Intel Xeon), summing to 15 min.", "r²SCAN+rVV10 single point with band energies, 3 runs (54 atoms, 24 k-points, bands at 71 k-points): 24 to 26 s each on 16 vCPUs (Intel Xeon), summing to 75 s.", "Together these used 4.4 vCPU-hours."]}}